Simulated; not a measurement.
{"series": "Core levels after a step on β-Si₃N₄(0001) with 6.0 NH₂ and 6.0 NH per nm²: HfCp(NMe₂)₃ binds at N–H and loses L as HL", "what_changes": "which ligand L reacts", "about": "These values are gathered from the members' own records, and the series may have further members that aren't given here. A pair of members is compared in the methods that have both. The methods disagree on it if two put it in opposite orders, each by more than any stated margin, and it's otherwise too close to tell if one is within that margin. Signs are counted likewise. A percentage is null where the mean size is within the margin. Agreement between methods doesn't show that they're right.", "quantities": [{"quantity": "Hf 4f7/2 binding energy from the clean face's vacuum level, in eV", "methods_and_checks": ["Plane-wave PAW DFT in VASP 6.6.1, as the difference of total energies with and without a core hole, corrected on a surface for the hole's periodic images. Each functional takes the same structure, which r²SCAN+rVV10 in our DFT code relaxed, mostly from a learned potential's proposal. Each element's binding energies are tied to one measured line, so the functionals' agreement on their size shows little, and it's their changes between members that test them. The runs have a frozen core, and on our test molecules r²SCAN's 2p shifts of Al, Si, P and S were on average 6 to 7% larger than all-electron PySCF's, by up to 0.6 eV, and some metals' were off by as large a share or more. A small shift whose initial- and final-state parts nearly cancel can be off by a larger one. A member with unlike atoms of an element gives the sort that its note names. Unless the quantity names an element, that atom can be of another element from one member to the next, as the one that binds comes first. Outside metals each face has its own zero, its vacuum level, so a change of binding energy between faces includes that of their potentials, and spectra wouldn't show it as it stands. Members can differ in their site and coverage, and their own records have the known errors."], "members": [{"member": "Cp", "note": "4f7/2 of Hf in C6H18HfN3, bonded to 3 N, and to 2 N of the surface; its sort is unchecked against measurements", "r²SCAN": 19.17, "HSE06": 19.16, "PBEsol": 18.85}, {"member": "NMe₂", "note": "4f7/2 of Hf in C9H17HfN2, bonded to 2 N and 5 C, and to N of the surface; its sort is unchecked against measurements", "r²SCAN": 19.78, "HSE06": 19.72, "PBEsol": 19.47}], "agreement": {"margin": 0.1, "all methods": {"on_each_member's_sign": {"agree": 2, "disagree": 0}, "on_each_pair's_order": {"agree": 1, "disagree": 0}}, "HSE06 against r²SCAN": {"on_each_member's_sign": {"agree": 2, "disagree": 0}, "on_each_pair's_order": {"agree": 1, "disagree": 0}, "mean_difference": -0.035, "mean_absolute_difference_as_percent_of_the_mean_size": 0.2, "mean_absolute_difference_in_changes_between_members_as_percent_of_their_mean_size": 8.2}, "PBEsol against r²SCAN": {"on_each_member's_sign": {"agree": 2, "disagree": 0}, "on_each_pair's_order": {"agree": 1, "disagree": 0}, "mean_difference": -0.315, "mean_absolute_difference_as_percent_of_the_mean_size": 1.6, "mean_absolute_difference_in_changes_between_members_as_percent_of_their_mean_size": 1.6}}}, {"quantity": "N 1s binding energy from the clean face's vacuum level, in eV", "methods_and_checks": ["Plane-wave PAW DFT in VASP 6.6.1, as the difference of total energies with and without a core hole, corrected on a surface for the hole's periodic images. Each functional takes the same structure, which r²SCAN+rVV10 in our DFT code relaxed, mostly from a learned potential's proposal. Each element's binding energies are tied to one measured line, so the functionals' agreement on their size shows little, and it's their changes between members that test them. The runs have a frozen core, and on our test molecules r²SCAN's 2p shifts of Al, Si, P and S were on average 6 to 7% larger than all-electron PySCF's, by up to 0.6 eV, and some metals' were off by as large a share or more. A small shift whose initial- and final-state parts nearly cancel can be off by a larger one. A member with unlike atoms of an element gives the sort that its note names. Unless the quantity names an element, that atom can be of another element from one member to the next, as the one that binds comes first. Outside metals each face has its own zero, its vacuum level, so a change of binding energy between faces includes that of their potentials, and spectra wouldn't show it as it stands. Members can differ in their site and coverage, and their own records have the known errors."], "members": [{"member": "Cp", "note": "1s of N in C6H18HfN3, bonded to 2 C and Hf; its sort is unchecked against measurements", "r²SCAN": 401.34, "HSE06": 401.37, "PBEsol": 401.51}, {"member": "NMe₂", "note": "1s of N in C9H17HfN2, bonded to 2 C and Hf; its sort is unchecked against measurements", "r²SCAN": 401.99, "HSE06": 402.01, "PBEsol": 402.16}], "agreement": {"margin": 0.1, "all methods": {"on_each_member's_sign": {"agree": 2, "disagree": 0}, "on_each_pair's_order": {"agree": 1, "disagree": 0}}, "HSE06 against r²SCAN": {"on_each_member's_sign": {"agree": 2, "disagree": 0}, "on_each_pair's_order": {"agree": 1, "disagree": 0}, "mean_difference": 0.025, "mean_absolute_difference_as_percent_of_the_mean_size": 0.0, "mean_absolute_difference_in_changes_between_members_as_percent_of_their_mean_size": 1.5}, "PBEsol against r²SCAN": {"on_each_member's_sign": {"agree": 2, "disagree": 0}, "on_each_pair's_order": {"agree": 1, "disagree": 0}, "mean_difference": 0.17, "mean_absolute_difference_as_percent_of_the_mean_size": 0.0, "mean_absolute_difference_in_changes_between_members_as_percent_of_their_mean_size": 0.0}}}, {"quantity": "C 1s binding energy from the clean face's vacuum level, in eV", "methods_and_checks": ["Plane-wave PAW DFT in VASP 6.6.1, as the difference of total energies with and without a core hole, corrected on a surface for the hole's periodic images. Each functional takes the same structure, which r²SCAN+rVV10 in our DFT code relaxed, mostly from a learned potential's proposal. Each element's binding energies are tied to one measured line, so the functionals' agreement on their size shows little, and it's their changes between members that test them. The runs have a frozen core, and on our test molecules r²SCAN's 2p shifts of Al, Si, P and S were on average 6 to 7% larger than all-electron PySCF's, by up to 0.6 eV, and some metals' were off by as large a share or more. A small shift whose initial- and final-state parts nearly cancel can be off by a larger one. A member with unlike atoms of an element gives the sort that its note names. Unless the quantity names an element, that atom can be of another element from one member to the next, as the one that binds comes first. Outside metals each face has its own zero, its vacuum level, so a change of binding energy between faces includes that of their potentials, and spectra wouldn't show it as it stands. Members can differ in their site and coverage, and their own records have the known errors."], "members": [{"member": "Cp", "note": "1s of C in C6H18HfN3, bonded to 3 H and N; its sort is unchecked against measurements", "r²SCAN": 289.22, "HSE06": 289.23, "PBEsol": 289.21}, {"member": "NMe₂", "note": "1s of C in C9H17HfN2, bonded to H, 2 C and Hf; its sort is unchecked against measurements", "r²SCAN": 288.98, "HSE06": 289.08, "PBEsol": 289.03}], "agreement": {"margin": 0.1, "all methods": {"on_each_member's_sign": {"agree": 2, "disagree": 0}, "on_each_pair's_order": {"agree": 1, "disagree": 0}}, "HSE06 against r²SCAN": {"on_each_member's_sign": {"agree": 2, "disagree": 0}, "on_each_pair's_order": {"agree": 1, "disagree": 0}, "mean_difference": 0.055, "mean_absolute_difference_as_percent_of_the_mean_size": 0.0, "mean_absolute_difference_in_changes_between_members_as_percent_of_their_mean_size": 37.5}, "PBEsol against r²SCAN": {"on_each_member's_sign": {"agree": 2, "disagree": 0}, "on_each_pair's_order": {"agree": 1, "disagree": 0}, "mean_difference": 0.02, "mean_absolute_difference_as_percent_of_the_mean_size": 0.0, "mean_absolute_difference_in_changes_between_members_as_percent_of_their_mean_size": 25.0}}}, {"quantity": "shift from the substrate's own line, of a surface atom that the species has changed, in eV", "methods_and_checks": ["Plane-wave PAW DFT in VASP 6.6.1, as the difference of total energies with and without a core hole, corrected on a surface for the hole's periodic images. Each functional takes the same structure, which r²SCAN+rVV10 in our DFT code relaxed, mostly from a learned potential's proposal. Each element's binding energies are tied to one measured line, so the functionals' agreement on their size shows little, and it's their changes between members that test them. The runs have a frozen core, and on our test molecules r²SCAN's 2p shifts of Al, Si, P and S were on average 6 to 7% larger than all-electron PySCF's, by up to 0.6 eV, and some metals' were off by as large a share or more. A small shift whose initial- and final-state parts nearly cancel can be off by a larger one. A member with unlike atoms of an element gives the sort that its note names. Unless the quantity names an element, that atom can be of another element from one member to the next, as the one that binds comes first. Outside metals each face has its own zero, its vacuum level, so a change of binding energy between faces includes that of their potentials, and spectra wouldn't show it as it stands. Members can differ in their site and coverage, and their own records have the known errors."], "members": [{"member": "Cp", "note": "1s of surface N bonded to H and Si, and to Hf of the species; its sort is unchecked against measurements", "r²SCAN": -0.17, "HSE06": -0.15, "PBEsol": -0.16}, {"member": "NMe₂", "note": "1s of surface N bonded to H and Si, and to Hf of the species; its sort is unchecked against measurements", "r²SCAN": 0.17, "HSE06": 0.17, "PBEsol": 0.16}], "agreement": {"margin": 0.1, "all methods": {"on_each_member's_sign": {"agree": 2, "disagree": 0}, "on_each_pair's_order": {"agree": 1, "disagree": 0}}, "HSE06 against r²SCAN": {"on_each_member's_sign": {"agree": 2, "disagree": 0}, "on_each_pair's_order": {"agree": 1, "disagree": 0}, "mean_difference": 0.01, "mean_absolute_difference_as_percent_of_the_mean_size": 5.9, "mean_absolute_difference_in_changes_between_members_as_percent_of_their_mean_size": 5.9}, "PBEsol against r²SCAN": {"on_each_member's_sign": {"agree": 2, "disagree": 0}, "on_each_pair's_order": {"agree": 1, "disagree": 0}, "mean_difference": 0.0, "mean_absolute_difference_as_percent_of_the_mean_size": 5.9, "mean_absolute_difference_in_changes_between_members_as_percent_of_their_mean_size": 5.9}}}]}